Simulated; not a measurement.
{"formula": "C7H17NO7S", "space_group": "P-1", "property": "orbital make-up of the electronic states", "method": {"name": "r²SCAN+rVV10, with Löwdin's projections of the states", "program": "our DFT code", "known_error": "In our tests on 61 crystals, our DFT code and VASP agreed within 0.05 eV on a centre and 1 point on a share nine times in ten, but another choice of orbitals often changes a share by 10 to 60% of itself, and typically moves a centre by 0.1 eV, or by 0.3 for an early metal's d and 0.7 for a metal's p."}, "notes": ["Our DFT code projects the states on free atoms' orbitals, made orthogonal by Löwdin's method, and our own script averages over energy, so counts and shares are approximate.", "A shell's centre is the mean energy of the middle 80% of its filled states, over all its element's atoms, and its marks are the means around their 10% and 90% points. Its count includes its share of the bonds, so a formally empty shell has one too.", "Energies are from the valence-band top, and states are counted down to −12 eV. A shell may have gaps between its marks, so its centre is a mean and needn't be a level. Weight in a distant band can pull a mark far out, and the centre too.", "The shares of the highest filled and the lowest empty state are means over any states that are degenerate with them. Those within 0.3 eV can differ, since a flatter band nearby can outweigh that state.", "The rest of the states lies in shells that aren't named, such as most elements' outer s, or in no orbital, as between the atoms.", "The remaining notes are on the crystal's structure and ground state.", "In a crystal of molecules, the gap in r²SCAN+rVV10 was typically 35 to 45% narrower than by G₀W₀ in our tests."], "caution": "Some of these results are doubtful; see the notes after them.", "structure": {"cell": {"a": 6.634, "b": 8.659, "c": 9.322, "alpha": 94.77, "beta": 105.07, "gamma": 91.95}, "sites": [["C", "2i", 0.0635, 0.3123, 0.1122], ["C", "2i", 0.1374, 0.7429, 0.8499], ["C", "2i", 0.1721, 0.7321, 0.443], ["C", "2i", 0.1921, 0.9143, 0.8994], ["C", "2i", 0.2413, 0.7832, 0.6095], ["C", "2i", 0.3111, 0.8044, 0.3565], ["C", "2i", 0.3218, 0.6483, 0.9182], ["H", "2i", 0.0161, 0.773, 0.3968], ["H", "2i", 0.0447, 0.1048, 0.8689], ["H", "2i", 0.0573, 0.232, 0.3609], ["H", "2i", 0.0542, 0.6015, 0.6487], ["H", "2i", 0.1013, 0.4347, 0.1536], ["H", "2i", 0.1281, 0.3637, 0.9257], ["H", "2i", 0.191, 0.2439, 0.1693], ["H", "2i", 0.2203, 0.931, 0.021], ["H", "2i", 0.2434, 0.7702, 0.238], ["H", "2i", 0.2496, 0.9095, 0.6295], ["H", "2i", 0.2774, 0.5229, 0.4698], ["H", "2i", 0.3175, 0.9311, 0.3746], ["H", "2i", 0.3366, 0.9509, 0.8718], ["H", "2i", 0.3399, 0.4594, 0.7872], ["H", "2i", 0.3503, 0.665, 0.0393], ["H", "2i", 0.3934, 0.74, 0.6599], ["H", "2i", 0.4644, 0.691, 0.8924], ["O", "2i", 0.0223, 0.9965, 0.826], ["O", "2i", 0.0319, 0.2909, 0.9553], ["O", "2i", 0.1491, 0.5677, 0.4167], ["O", "2i", 0.2813, 0.4882, 0.8719], ["O", "2i", 0.3224, 0.1971, 0.4514], ["O", "2i", 0.3398, 0.1748, 0.715], ["O", "2i", 0.4333, 0.4214, 0.6349], ["N", "2i", 0.0848, 0.7191, 0.6816], ["S", "2i", 0.4261, 0.2494, 0.6082]], "relaxed_in": "r²SCAN+rVV10", "starting_structure": "a measured one from the Crystallography Open Database"}, "values": {"filled_shells": {"C 2p": {"electrons_per_atom": 2.8, "centre_eV": -4.99, "lower_mark_eV": -8.7, "upper_mark_eV": -1.6}, "H 1s": {"electrons_per_atom": 0.6, "centre_eV": -5.5, "lower_mark_eV": -10.2, "upper_mark_eV": -1.6}, "O 2p": {"electrons_per_atom": 4.8, "centre_eV": -3.08, "lower_mark_eV": -7.5, "upper_mark_eV": -0.5}, "N 2p": {"electrons_per_atom": 3.6, "centre_eV": -6.94, "lower_mark_eV": -9.4, "upper_mark_eV": -3.3}, "S 3p": {"electrons_per_atom": 1.4, "centre_eV": -5.95, "lower_mark_eV": -8.8, "upper_mark_eV": -3.9}}, "shares_within_0.3_eV_of_the_valence_band_top_percent": {"O 2p": 77, "H 1s": 11, "C 2p": 9, "the rest": 2}, "shares_within_0.3_eV_of_the_conduction_band_bottom_percent": {"H 1s": 40, "C 2p": 18, "O 2p": 3, "S 3p": 2, "N 2p": 1, "the rest": 37}, "shares_of_the_highest_filled_state_percent": {"O 2p": 73, "H 1s": 14, "C 2p": 10, "the rest": 2}, "shares_of_the_lowest_empty_state_percent": {"H 1s": 41, "C 2p": 18, "O 2p": 2, "S 3p": 2, "N 2p": 1, "the rest": 36}}, "ground_state": {"method": "r²SCAN+rVV10", "program": "our DFT code", "energy_above_hull_meV_per_atom": 171, "magnetic_order": "none"}, "notes_on_the_results": {"notes": ["What a shell has below the lowest energy that is counted, as in the 2s bands of N, O and F, is left out, so its count can be short. That limit may run through a band here, so the marks and centres of H 1s may depend on it."]}, "run_times": {"this_property": ["Our DFT code, r²SCAN+rVV10 single point with density of states (66 atoms, 36 k-points, 441-point k-mesh for the density of states): 2.2 min on 16 vCPUs (AMD EPYC)."]}}